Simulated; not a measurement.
{"what": "The least recoil energy that knocks GeHSiF₃ off a surface, as in sputtering and in the ion step of plasma atomic layer etching", "surface": "Si₀.₅Ge₀.₅(100)-(2×1), with one H on each dimer atom, then modified (added HF: 4 in the cell, or 3.3 per nm²)", "kick": "It's given to the group GeHSiF₃, led by its Ge, along the outward normal. All its atoms get the same velocity, whereas a real collision usually hits one. Of a recoil of the Ge alone, only 46% would be the motion of the group as a whole, so its threshold could be quite different.", "series": "Other records change the material, its ending, the modifier, its coverage, the kicked atoms or the angle.", "method": "Born–Oppenheimer molecular dynamics in plane-wave PAW DFT, with r²SCAN in VASP, a cutoff of 400 eV and no dipole correction. It has a shifted 2×2 mesh, Gaussian smearing of 0.08 eV, whose free energy it follows, and the PAW files F, Ge, H and Si.", "search": "The kicked atoms are given one common velocity, and the rest start still, at 0 K. Velocity Verlet moves them on VASP's forces, with no thermostat and a time step that keeps each move under about 0.1 Å. As bonds stretch, the electrons are solved again from spin-polarised starts, and a lower state is taken. A trial near the threshold then goes back to about where that state became the lower. The energy that it still gains is added to the outward motion of the kicked atoms and their ligands. A trial ends once the leading atom has turned back, or has come clear, with whatever it carries, by 2.5 Å more than the covalent radii's sum and at least 4 Å, or by 0.8 Å less once it's over the whole slab and pulled by under 0.2 eV/Å. One that does neither in 1.6 ps or 700 steps, or that nears the slab's next image, counts as not leaving. One that is clear counts as leaving if it has energy to spare. That is its kinetic energy along the normal, less the binding that remains and the numerical drift of the total energy, of which a hot molecule, or one with atoms that weren't kicked, is charged only its rise's share. The binding comes from the slab and the fragment calculated apart, each neutral and as it stands. Kicks are tried until one that takes it off and one that doesn't lie within 6%. That assumes that a stronger kick never does less, which can fail where the atom runs into others or can take them with it. Where that seemed likely, a weaker kick was tried too.", "limits": "This is one site and one direction, and counts only the first flight. What leaves is taken to be neutral, and the electrons stay in their lowest state that was found. Their total spin is free to change, which a real flight may be too quick for, and would then cost more. There are no vibrations, which would spread the threshold, and no spin–orbit coupling, which would lower it for a heavy open-shell atom. It isn't the ion energy at which sputtering begins, since an ion passes on only part of its energy, and that has to be turned outwards.", "check_against_measurements": "Three thresholds in r²SCAN were checked against electron-beam damage. A threshold's largest part is the energy to free an atom, which was checked by 24 elements' cohesive energies, without zero-point or spin–orbit terms. In r²SCAN those are a mean of 0.36 eV (6%) off, and the differences between elements 0.51 eV (25%), of which 94% have the right sign. The three thresholds meet the marks that were set beforehand, and those differences miss theirs, of 20%. Neither check has a surface of this sort, so it's unchecked.", "slab": "F₄Ge₂₈H₂₈Si₂₈, over 122 Å². The slab was cut from the bulk crystal, with 7 atomic layers and an H-capped back. The lowest 2 layers and their H are held. Of the surface before its modification: The alloy is one random arrangement, with each layer half Ge and every dimer Si–Ge, whereas Ge gathers at a real face. The modified layer is the lowest, in r²SCAN+rVV10 in our DFT code, of those that learned potentials proposed after 6,158 trial structures. A plasma leaves a layer that is less ordered, and often thicker. Its lattice is r²SCAN+rVV10's, from our DFT code. Its free atoms were relaxed in r²SCAN in VASP, to a largest force of 0.03 eV/Å.", "threshold_in_r²SCAN": {"eV": 6.12, "between_eV": [5.952, 6.279], "found": "as the middle of those two kicks, to within 2.7%", "the_Ge_leaves_just_above_it_as": "GeHSiF₃", "ratio_to_the_frozen_removal_energy": 1.43}, "the_kicked_atoms": {"about": "In r²SCAN, before the kick. Bonds are judged by distance, up to 1.25 times the covalent radii's sum, but none is counted between a compound's cations, and only one for an H on a non-metal. Bader's charges scatter by about 0.1 e between like atoms, and divide a bond between the host's own atoms unreliably.", "kicked_mass_Da": 158.7, "depth_of_the_Ge_under_the_highest_atom_Å": 3.13, "bonds_to_the_rest_Å": {"Ge–Ge": [2.43, 2.44]}, "bonds_within_the_group_Å": {"Ge–Si": [2.37], "Ge–H": [1.54], "Si–F": [1.59, 1.59, 1.59]}, "Bader_charges_e": {"the_kicked_Ge": 0.21, "the_whole_group": -0.14, "mean_of_the_atoms_that_hold_it": {"Ge": -0.21}}, "the_slab's_gap_on_these_k_points_eV": 1.88}, "frozen_removal_energy": {"about": "The energy to take the kicked atoms far away with every atom frozen, theirs and the slab's, as single points on the r²SCAN structure. The slab and the free atoms are each neutral, and each the lowest that a few starting spins led to. The other methods start from r²SCAN's electronic states, and only rVV10 has long-range dispersion. Nothing relaxes, so it's more than a desorption energy.", "eV": {"r²SCAN": 4.27, "r²SCAN+rVV10": 4.62, "PBEsol": 4.19, "RPBE": 3.21, "HSE06": 4.14}, "the_methods": "agree that it costs energy", "spread_eV": 1.41, "spread_%_of_r²SCAN's": 32.9, "moments_in_r²SCAN_μB": {"free GeHSiF₃": 0, "the slab that is left": 0.0}}, "trials_in_r²SCAN": [{"kick_eV": 5.952, "outcome": "GeHSiF₃ hadn't come clear when the time ran out, though any bonds to the slab were stretched far or broken", "steps_calculated": 701, "gained_by_changes_of_spin_state_eV": 0.08, "drift_of_the_total_energy_%_of_the_kick": 4.6}, {"kick_eV": 6.279, "outcome": "GeHSiF₃ leaves", "after_fs": 384, "steps_calculated": 256, "highest_rise_of_the_group's_centre_Å": 3.85, "kinetic_energy_along_the_normal_eV": 0.21, "binding_that_remains_eV": 0.05, "spare_eV": 0.15, "gained_by_changes_of_spin_state_eV": 0.02, "drift_of_the_total_energy_%_of_the_kick": 1.3}], "the_slowest_flight_that_left": {"about": "In r²SCAN, after the kick of 6.279 eV. The rise, the kinetic energy and the pull are along the normal, for the centre of mass of the kicked atoms with any ligands that hung on them, less any that have broken away. Their moment is that within the PAW spheres, which hold only part of it.", "columns": ["fs", "rise_Å", "kinetic_energy_eV", "the_cell's_potential_energy_eV", "pull_back_eV_per_Å", "moment_μB"], "rows": [[19.3, 0.52, 5.53, 0.71, 2.54, 0.0], [40.3, 1.03, 4.1, 1.85, 2.99, 0.0], [64.3, 1.51, 2.68, 2.87, 2.84, 0.0], [95.8, 2.0, 1.4, 3.93, 2.15, 0.02], [143.8, 2.5, 0.55, 4.89, 1.41, 0.26], [224.8, 3.01, 0.25, 4.7, 0.05, 0.0], [316.3, 3.5, 0.23, 4.34, 0.09, 0.0]], "hardest_pull_eV_per_Å": 2.99, "at_a_rise_of_Å": 1.03, "as_GeHSiF₃_comes_clear": {"angle_from_the_normal_deg": 12, "kinetic_energy_of_its_sideways_motion_eV": 0.01, "kinetic_energy_of_its_rotation_and_vibration_eV": 0.83, "kinetic_energy_of_the_slab_eV": 0.65, "largest_move_of_an_atom_of_the_slab_Å": 1.42}}, "tests_of_the_method": {"The frozen removal energy in r²SCAN on a Γ-centred 3×3 mesh": {"eV": 4.26, "difference_eV": -0.01, "difference_%": -0.1}}, "structure": {"about": "In Å, with atoms counted from 0.", "cell": [[11.067, 0.0, 0.0], [0.0, 11.067, 0.0], [0.0, 0.0, 26.4]], "symbols": ["Si", "Si", "Ge", "Si", "Ge", "Si", "Ge", "Ge", "Ge", "Si", "Ge", "Si", "Si", "Si", "Ge", "Ge", "H", "H", "H", "H", "H", "H", "H", "H", "H", "H", "H", "H", "H", "H", "H", "H", "Si", "Ge", "Ge", "Si", "Ge", "Si", "Si", "Ge", "Si", "Ge", "Si", "Ge", "Si", "Ge", "Ge", "Si", "Ge", "Si", "Si", "Ge", "Si", "Ge", "Ge", "Si", "Ge", "Si", "Si", "Ge", "Ge", "Ge", "Si", "Si", "Si", "Ge", "Si", "Ge", "Si", "Ge", "Si", "Ge", "H", "H", "H", "F", "H", "F", "H", "H", "H", "F", "H", "H", "H", "H", "F", "H"], "positions": [[8.3, 5.533, 2.959], [0.0, 8.3, 2.959], [8.3, 0.0, 2.959], [0.0, 2.767, 2.959], [2.767, 5.533, 2.959], [5.533, 8.3, 2.959], [2.767, 0.0, 2.959], [5.533, 2.767, 2.959], [9.683, 4.15, 4.343], [1.383, 6.917, 4.343], [9.683, 9.683, 4.343], [1.383, 1.383, 4.343], [4.15, 4.15, 4.343], [6.917, 6.917, 4.343], [4.15, 9.683, 4.343], [6.917, 1.383, 4.343], [7.483, 4.721, 2.046], [9.133, 6.326, 2.044], [0.831, 9.102, 2.049], [10.237, 7.505, 2.044], [7.467, 10.225, 2.018], [9.121, 0.841, 2.006], [10.257, 1.954, 2.036], [0.807, 3.582, 2.037], [3.584, 6.371, 2.0], [1.93, 4.685, 2.029], [6.342, 9.119, 2.042], [4.724, 7.488, 2.036], [1.928, 10.234, 2.017], [3.598, 0.842, 2.015], [6.372, 3.599, 2.017], [4.704, 1.916, 2.021], [0.029, 5.539, 5.702], [2.723, 8.288, 5.751], [11.074, 0.024, 5.764], [2.746, 2.793, 5.669], [5.547, 5.533, 5.726], [8.275, 8.277, 5.695], [5.532, 11.067, 5.706], [8.334, 2.753, 5.789], [1.375, 4.147, 7.052], [4.147, 6.92, 7.184], [1.362, 9.681, 7.126], [4.135, 1.393, 7.046], [6.967, 4.191, 7.099], [9.663, 6.896, 7.083], [6.891, 9.662, 7.093], [9.73, 1.398, 7.194], [2.73, 5.464, 8.551], [5.523, 8.324, 8.559], [2.76, 11.03, 8.401], [5.585, 2.821, 8.427], [8.28, 5.533, 8.501], [11.026, 8.317, 8.528], [8.31, 11.047, 8.53], [0.095, 2.775, 8.473], [4.193, 4.085, 9.951], [6.873, 6.876, 9.843], [4.122, 9.758, 9.846], [6.86, 1.374, 9.91], [9.737, 4.15, 9.852], [1.371, 6.937, 9.961], [9.58, 9.606, 9.927], [1.52, 1.397, 9.772], [5.394, 5.697, 11.21], [8.079, 8.345, 11.25], [5.009, 0.457, 11.115], [8.328, 2.753, 11.274], [11.128, 5.459, 11.275], [2.535, 8.647, 11.245], [-1.649, 12.624, 13.009], [3.285, 2.19, 11.173], [10.373, 10.421, 10.876], [7.457, 3.726, 12.093], [5.37, 11.12, 12.502], [-0.071, 12.497, 12.889], [8.784, 7.627, 12.408], [-1.919, 13.327, 14.406], [1.449, 9.692, 11.576], [7.042, 9.311, 11.853], [0.612, 11.65, 10.605], [-2.202, 11.138, 13.144], [10.376, 6.095, 12.384], [2.874, 2.496, 12.619], [4.397, 6.691, 11.673], [3.102, 8.163, 12.587], [12.145, 4.424, 11.996], [6.041, 5.151, 12.427]], "held_atoms": [0, 1, 2, 3, 4, 5, 6, 7, 8, 9, 10, 11, 12, 13, 14, 15, 16, 17, 18, 19, 20, 21, 22, 23, 24, 25, 26, 27, 28, 29, 30, 31], "kicked_atoms": [67, 70, 75, 77, 81, 73], "direction_of_the_kick": [0, 0, 1], "moves_of_over_0.2_Å_by_the_end_of_the_trial_at_6.279_eV": {"Si 44": [-0.11, 0.08, -0.17], "Ge 51": [-0.16, 0.12, -0.25], "Si 52": [-0.07, 0.08, -0.24], "Ge 59": [0.21, 0.35, -0.47], "Ge 60": [-0.24, -0.19, -0.51], "Si 64": [0.52, -0.39, -0.05], "Si 66": [0.35, 0.15, -0.21], "Ge 67": [1.13, -1.89, 3.94], "Si 68": [-0.4, -0.25, -0.26], "Ge 69": [0.16, -0.11, 0.09], "Si 70": [-1.02, 0.96, 3.81], "Ge 71": [0.19, -0.07, -0.05], "H 73": [0.6, -2.85, 2.36], "H 74": [0.4, 0.21, -0.21], "F 75": [-1.74, 1.63, 5.17], "F 77": [-1.25, 1.6, 1.72], "H 78": [0.23, -0.14, 0.31], "H 80": [0.09, 0.12, 0.18], "F 81": [-1.75, 1.86, 4.41], "H 82": [-0.47, -0.18, -0.36], "H 83": [0.22, -0.05, -0.04], "H 84": [0.89, -0.72, 0.66], "H 85": [0.31, -0.25, -0.05], "F 86": [-0.6, -0.34, -0.14], "H 87": [0.88, -0.81, -0.76]}}, "run_times": ["r²SCAN relaxation in VASP (88 atoms): 722 s on 32 vCPUs (AMD EPYC).", "single point in VASP (r²SCAN), 5 runs (82 to 88 atoms): 68 to 487 s each on 32 vCPUs (AMD EPYC, Intel Xeon).", "single points of a free atom or molecule in VASP, in several spin states (r²SCAN), 2 runs (6 atoms): 74 to 77 s each on 16 vCPUs (AMD EPYC).", "a leg of a r²SCAN trajectory in VASP, 14 runs (88 atoms): 938 to 6,264 s each on 32 vCPUs (AMD EPYC, Intel Xeon).", "single points in VASP (r²SCAN, r²SCAN+rVV10, PBEsol, RPBE), 2 runs (82 to 88 atoms): 142 to 393 s each on 32 vCPUs (AMD EPYC, Intel Xeon).", "single points of a free atom or molecule in VASP, in several spin states (r²SCAN, r²SCAN+rVV10, PBEsol, RPBE) (6 atoms): 109 s on 16 vCPUs (AMD EPYC).", "r²SCAN single point in VASP, with Bader's charges by critic2 (88 atoms): 105 s on 32 vCPUs (Intel Xeon).", "single points in VASP (r²SCAN, HSE06), 2 runs (82 to 88 atoms): 1,118 to 2,114 s each on 32 vCPUs (AMD EPYC, Intel Xeon).", "single points of a free atom or molecule in VASP, in several spin states (r²SCAN, HSE06) (6 atoms): 145 s on 16 vCPUs (Intel Xeon)."]}